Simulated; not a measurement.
{"formula": "MnN2F4", "space_group": "C2/m", "property": "band gap and magnetic moments under pressure", "method": {"name": "r²SCAN+U+rVV10 (U = 1.7 eV on Mn), from cells of slightly less and more volume with the shape and atoms relaxed, at 0 K", "program": "dft", "known_error": "In our tests of r²SCAN on nine mostly stiff crystals without moments, the gap's dE/d ln V was on average 1.0 eV from the measured one and its dE/dP 7 meV per GPa, though a soft crystal's error per GPa can be many times that, and those tests say nothing of a magnet's slopes."}, "notes": ["Its molecules, chains or layers are only weakly bound to one another, so the modulus, and any slope per GPa, is rough.", "The remaining notes are on the crystal's structure and ground state.", "In our tests on five chlorides and bromides, the gap in r²SCAN with a U was up to 1.5 eV too narrow. We have tested no fluoride, whose gap may be several eV too narrow.", "r²SCAN+U+rVV10 can choose the wrong magnetic order, or give one to a crystal that really has none."], "caution": "Some of these results are doubtful; see the notes after them.", "values": {"gap_slope_with_pressure_meV_per_GPa": 18.1, "gap_slope_with_log_volume_eV": -0.21, "least_direct_gap_slope_with_log_volume_eV": -0.04, "log_moment_slope_with_log_volume": 0.03, "hydrostatic_bulk_modulus_GPa": 11.6}, "structure": {"cell": {"a": 9.751, "b": 2.924, "c": 8.323, "beta": 124.22}, "sites": [["Mn", "2a", 0, 0, 0], ["N", "4i", 0.4348, 0, 0.4749], ["F", "4i", 0.0894, 0, 0.8691], ["F", "4i", 0.3666, 0, 0.8513]], "relaxed_in": "r²SCAN+U+rVV10 (U = 1.7 eV on Mn)", "starting_structure": "a calculated one from the Alexandria database"}, "ground_state": {"method": "r²SCAN+U+rVV10", "program": "dft", "energy_above_hull_meV_per_atom": 75, "band_gap_eV": 1.52, "magnetic_order": "ferromagnetic", "kind_of_order_is_decided_in_this_method": false}, "notes_on_the_results": {"notes": ["With 2% less and more volume (steps of 0.02 in ln V), and the shape and atoms relaxed, in the same magnetic order, the pressure changes by +0.26 and −0.21 GPa, which is a bulk modulus of 11.6 GPa. Each 1% of volume changes a by 0.27%, b by 0.05% and c by 0.61%, and the angles too.", "The r²SCAN+U+rVV10 gap changes by +4 meV when squeezed and by −4 meV when stretched, so dE/d ln V is −0.21 eV and dE/dP is 18.1 meV per GPa.", "The least direct gap changes by +1 meV when squeezed and by −1 meV when stretched, so its dE/d ln V is −0.04 eV and its dE/dP is 3.6 meV per GPa.", "The integral of the spin density's size, which is 0.46 μB per atom, changes by −0.05% when squeezed and by +0.05% when stretched, so d ln m/d ln V is 0.03. The net moment doesn't change.", "A slope of under 1 eV in the volume is within the method's error, so even its sign is unsure.", "The remaining notes are on the crystal's structure and ground state.", "The crystal's relaxation began in space group P-1 with 7 atoms in the primitive cell, and ended within 0.03 Å of the higher symmetry of space group C2/m.", "The magnetic order is undecided, since the lowest states are too close to rank with confidence."]}, "run_times": {"this_property": ["r²SCAN+U+rVV10 relaxation in a fixed cell, 11 runs (7 atoms, 416 k-points, spin-polarised): from 11 s (1 step) to 41 s (4 steps) on 16 vCPUs (AMD EPYC), summing to 4.5 min.", "r²SCAN+U+rVV10 single point with band energies, 3 runs (7 atoms, 416 k-points, spin-polarised): from 9 s to 15 s (both of those: bands at 102 k-points) on 16 vCPUs (AMD EPYC), summing to 37 s.", "Together these used 81 vCPU-minutes."]}}